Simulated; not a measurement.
{"formula": "LaNiO2(O2)", "space_group": "P-1", "property": "band gap and magnetic moments under pressure", "method": {"name": "r²SCAN+U (U = 2.4 eV on Ni), from cells of slightly less and more volume with the shape and atoms relaxed, at 0 K", "program": "dft", "known_error": "In our tests of r²SCAN on nine mostly stiff crystals without moments, the gap's dE/d ln V was on average 1.0 eV from the measured one and its dE/dP 7 meV per GPa, though a soft crystal's error per GPa can be many times that, and those tests say nothing of a magnet's slopes."}, "notes": ["The remaining notes are on the crystal's structure and ground state.", "In our tests on oxides, the gap in r²SCAN with a U missed measured ones by 0.5 eV on average, and was about as often too wide as too narrow.", "r²SCAN+U can choose the wrong magnetic order, or give one to a crystal that really has none."], "caution": "Some of these results are doubtful; see the notes after them.", "values": {"gap_slope_with_pressure_meV_per_GPa": 25.7, "gap_slope_with_log_volume_eV": -2.74, "least_direct_gap_slope_with_log_volume_eV": -0.72, "log_moment_slope_with_log_volume": 0.55, "hydrostatic_bulk_modulus_GPa": 107}, "structure": {"cell": {"a": 3.977, "b": 4.021, "c": 5.732, "alpha": 72.42, "beta": 74.47, "gamma": 63.64}, "sites": [["La", "1a", 0, 0, 0], ["Ni", "1h", 0.5, 0.5, 0.5], ["O", "2i", 0.0032, 0.1676, 0.5211], ["O", "2i", 0.382, 0.3886, 0.8322]], "relaxed_in": "r²SCAN+U (U = 2.4 eV on Ni)", "starting_structure": "a calculated one from the Alexandria database"}, "ground_state": {"method": "r²SCAN+U", "program": "dft", "energy_above_hull_meV_per_atom": 169, "band_gap_eV": 1.08, "magnetic_order": "antiferromagnetic"}, "notes_on_the_results": {"notes": ["With 2% less and more volume (steps of 0.02 in ln V), and the shape and atoms relaxed, in the same magnetic order, the pressure changes by +2.19 and −2.07 GPa, which is a bulk modulus of 107 GPa. Each 1% of volume changes a by 0.37%, b by 0.31% and c by 0.45%, and the angles too.", "The r²SCAN+U gap changes by +55 meV when squeezed and by −55 meV when stretched, so dE/d ln V is −2.74 eV and dE/dP is 25.7 meV per GPa.", "The least direct gap changes by +11 meV when squeezed and by −18 meV when stretched, so its dE/d ln V is −0.72 eV and its dE/dP is 6.8 meV per GPa. The two sides differ, so that slope is rough.", "The integral of the spin density's size, which is 0.22 μB per atom, changes by −1.07% when squeezed and by +1.13% when stretched, so d ln m/d ln V is 0.55.", "A slope of under 1 eV in the volume is within the method's error, so even its sign is unsure."]}, "run_times": {"this_property": ["r²SCAN+U relaxation in a fixed cell, 11 runs (12 atoms, 270 k-points, spin-polarised): from 23 s to 39 s (both of those: 4 steps) on 16 vCPUs (AMD EPYC), summing to 5.6 min.", "r²SCAN+U single point with band energies, 3 runs (12 atoms, 270 k-points, spin-polarised): from 18 s to 23 s (both of those: bands at 119 k-points) on 16 vCPUs (AMD EPYC), summing to 59 s.", "Together these used 1.7 vCPU-hours."]}}